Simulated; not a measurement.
{"formula": "Sc2ZrIr", "space_group": "Pnma", "property": "relaxed structure and formation energy", "method": {"name": "r²SCAN", "program": "dft", "known_error": "On alloys and other crystals with few anions or none in our tests, it missed measured formation enthalpies by 0.05 eV per atom and volumes by 1.5% on average. Its competing phases and elements may have used any of our builds. Put on one zero, their energies agreed within 0.13 meV per atom in nine of ten, but about one magnetic run in fifty ended in another state."}, "notes": ["A learned potential took the relaxation's first steps, and DFT finished it. No distortion of lower symmetry was looked for, except any that an order of spins or orbitals brings, so the crystal may be unstable against one.", "The values with spin–orbit coupling rest on a further run, with no atom moved. All the others leave it out.", "The hull is built from a list of measured and predicted phases of these elements, in the same method. Most of those were relaxed by a learned potential and then loosely by DFT, which in a few left the potential's cell as it was.", "In our tests the cohesive energies of 22 transition metals missed by 0.4 eV per atom on average, and a compound carries its elements' errors in proportion.", "The states at the Fermi level are averaged over about 0.1 eV.", "The formation energy is relative to hcp Sc (ferromagnetic in r²SCAN, unlike the real metal; the moments lower that metal by about 40 meV per Sc atom), ω-Zr (lower in r²SCAN than its usual form) and fcc Ir.", "Our list of phases has no other structure of this formula, so none was compared."], "structure": {"cell": {"a": 6.649, "b": 8.769, "c": 5.944}, "sites": [["Sc", "8d", 0.1785, 0.059, 0.1767], ["Zr", "4c", 0.0275, 0.25, 0.6134], ["Ir", "4c", 0.3888, 0.25, 0.4633]], "relaxed_in": "r²SCAN", "before_relaxation": {"source": "a calculated one from the Alexandria database", "space_group": "Pnma", "cell": {"a": 6.65, "b": 8.732, "c": 5.968}, "sites": [["Sc", "8d", 0.1814, 0.0571, 0.1758], ["Zr", "4c", 0.0237, 0.25, 0.6119], ["Ir", "4c", 0.3895, 0.25, 0.4598]]}}, "values": {"formation_energy_eV_per_atom": -0.591, "energy_above_hull_meV_per_atom": 78, "cohesive_energy_eV_per_atom": 5.81, "band_gap_eV": 0.0, "states_at_fermi_level_per_eV_per_atom": 1.05, "unenhanced_sommerfeld_coefficient_mJ_per_K2_per_mol_of_atoms": 2.49, "density_g_per_cm3": 7.16, "volume_Å3_per_atom": 21.66, "magnetic_order": "none", "formation_energy_with_spin_orbit_eV_per_atom": -0.592, "band_gap_with_spin_orbit_eV": 0.0, "states_at_fermi_level_with_spin_orbit_per_eV_per_atom": 1.05, "dimensions_of_bonding": 3, "is_polar": false, "nearest_neighbours_Å": {"Zr–Ir": 2.56, "Sc–Ir": 2.68}, "neighbours": {"Sc": "3 Ir (1 at 2.68, 1 at 2.77 and 1 at 3.02 Å), 4 Zr at 3.25 to 3.36 Å and 6 Sc at 3.29 to 3.44 Å", "Zr": "2 Ir at 2.56 and 2.68 Å (131° apart), 8 Sc at 3.25 to 3.36 Å and 2 Zr at 3.70 Å [1 more Ir at 3.55 Å]", "Ir": "2 Zr at 2.56 and 2.68 Å and 6 Sc (2 at 2.68, 2 at 2.77 and 2 at 3.02 Å)"}, "lowest_mixture_of_other_formulas": [{"formula": "Sc11Ir4", "space_group": "Fm-3m", "share_of_atoms": 0.5, "formation_energy_eV_per_atom": -0.746, "structure_is_from": "the Materials Project"}, {"formula": "ScZrIr", "space_group": "Pnma", "share_of_atoms": 0.35, "formation_energy_eV_per_atom": -0.838, "structure_is_by_analogy": true}, {"formula": "ScZr8", "space_group": "P6/mmm", "share_of_atoms": 0.15, "formation_energy_eV_per_atom": -0.02, "structure_is_by_analogy": true}], "energy_above_that_mixture_meV_per_atom": 78}, "notes_on_the_results": {"notes": ["No lower state came from starting with parallel or opposed spins."]}, "run_times": {"relaxation_and_ground_state": ["The learned potential PET-MAD, first guess at the structure, which DFT may not use (16 atoms): 13 s on 4 vCPUs (AMD EPYC).", "r²SCAN single point, 3 runs (16 atoms): from 28 s (96 k-points, light settings) to 2.1 min (36 k-points, spin-polarised) on 4 vCPUs (Intel Xeon), summing to 3.1 min.", "r²SCAN single point, 16 runs: from 12 s (16 atoms, 96 k-points, spin-polarised, light settings) to 68 s (32 atoms, 48 k-points, spin-polarised, light settings) on 16 vCPUs, summing to 8.5 min.", "r²SCAN relaxation (16 atoms, 120 k-points, 6 steps): 60 s on 16 vCPUs (Intel Xeon).", "r²SCAN single point with band energies (16 atoms, 144 k-points, bands at 143 k-points): 32 s on 16 vCPUs (Intel Xeon).", "r²SCAN single point with density of states (16 atoms, 64 k-points, 512-point k-mesh for the density of states): 24 s on 16 vCPUs (Intel Xeon).", "r²SCAN+SOC single point with density of states (16 atoms, 64 k-points, 512-point k-mesh for the density of states): 66 s on 16 vCPUs (Intel Xeon).", "Together these used 3.3 vCPU-hours."]}}